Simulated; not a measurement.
{"formula": "Bi2MoO6", "space_group": "P2_1/c", "property": "the electronic and static permittivities, Born charges and optical vibrations at Γ", "method": {"name": "the dielectric response, starting from the crystal as relaxed in revPBE", "program": "our DFT code", "run_in": "revPBE", "as_run": ["Our DFT code calculated the response to a field and the vibrations at Γ by perturbation theory in revPBE, for the relaxed crystal."], "by_quantity": ["birefringence: revPBE, of the electrons alone, at long wavelengths; in size", "refractive index: revPBE, of the electrons alone, at long wavelengths"], "in_general": "Perturbation theory gives the electronic permittivity and, except in most magnets, the Born charges. Where it can't take the ground state's functional, another stands in. Harmonic vibrations give the ions' part. Against measurements, r²SCAN's electronic permittivity was typically 5% off (HSE06's 2%), at worst 31% high or 66% low, and the top frequency 3%. Across 120 crystals, r²SCAN's static permittivity was typically 4% off below 20, and 21% above. Our DFT code gives the electrons' response and force constants. A repeat uses VASP. Our own scripts take slopes where runs give only forces or Berry phases, impose symmetry and sum rules, find the modes, and apply Gonze and Lee's formulas."}, "notes": ["Our DFT code calculated the response to a field and the vibrations at Γ by perturbation theory in revPBE, for the relaxed crystal."], "caution": "Some of these results are doubtful; see the notes after them.", "values": {"electronic_permittivity": 4.29, "static_permittivity": null, "refractive_index": 2.07, "birefringence": 0.065, "lowest_optical_vibration_at_Γ_in_cm⁻¹": 9, "highest_vibration_at_Γ_without_the_longitudinal_shift_in_cm⁻¹": 942, "highest_vibration_at_Γ_with_the_longitudinal_shift_in_cm⁻¹": 945}, "structure": {"cell": {"a": 18.177, "b": 25.274, "c": 6.094, "beta": 95.07}, "sites": [["Bi", "4e", 0.0275, 0.196, -0.2315], ["Bi", "4e", 0.1213, 0.7008, 0.3789], ["Bi", "4e", 0.1205, 0.5899, 0.7275], ["Bi", "4e", 0.2727, 0.5924, 1.3005], ["Bi", "4e", 0.2104, 0.2076, 0.3975], ["Bi", "4e", 0.2657, 0.6937, 0.8968], ["Bi", "4e", 0.4249, 0.6991, 1.2951], ["Bi", "4e", 0.3614, 0.0773, 0.4692], ["Mo", "4e", 0.0428, 0.0964, 0.3268], ["Mo", "4e", 0.2284, 0.0485, -0.0765], ["Mo", "4e", 0.3747, 0.186, -0.0506], ["Mo", "4e", 0.4269, 0.5704, 0.8199], ["O", "4e", -0.0095, 0.1059, 0.5629], ["O", "4e", -0.0152, 0.2489, 0.5149], ["O", "4e", -0.0213, 0.105, 0.0886], ["O", "4e", 0.0929, 0.6755, 0.7135], ["O", "4e", 0.0827, 0.0343, 0.3251], ["O", "4e", 0.1085, 0.1504, 0.3349], ["O", "4e", 0.2068, 0.6159, 0.9926], ["O", "4e", 0.1972, 0.7468, 0.0661], ["O", "4e", 0.1953, 0.6297, 0.4991], ["O", "4e", 0.1548, 0.2382, 0.6697], ["O", "4e", 0.1954, -0.0164, -0.0237], ["O", "4e", 0.1575, 0.0885, 0.8139], ["O", "4e", 0.3089, 0.6745, 1.2478], ["O", "4e", 0.2662, 0.0787, 0.177], ["O", "4e", 0.2964, 0.0377, 0.7209], ["O", "4e", 0.2996, 0.2261, 0.0367], ["O", "4e", 0.3845, 0.7619, 0.491], ["O", "4e", 0.3851, 0.6078, 0.593], ["O", "4e", 0.3886, 0.5051, 0.8157], ["O", "4e", 0.3406, 0.1511, 0.7016], ["O", "4e", 0.4056, 0.1429, 0.1671], ["O", "4e", 0.4059, 0.602, 0.064], ["O", "4e", 0.5251, 0.5682, 0.8143], ["O", "4e", 0.4518, 0.2243, 0.8959]], "relaxed_in": "revPBE", "starting_structure": "a measured one from the Crystallography Open Database"}, "notes_on_the_results": {"notes": ["Electronic permittivity ε∞, with the ions held: 4.15 along b, and from 4.29 to 4.42 in the plane of a and c, with a mean of 4.29. Well below the gap and above the vibrations, the mean gives a refractive index of 2.070, and the birefringence is 0.065.", "Born charges in e, as means over directions, with their range over an element's sites: Bi +3.60 to +5.59, Mo +4.25 to +4.35, O −2.51 to −1.35.", "The static permittivity is too unsure to count as a result. A polar vibration, at 13 cm⁻¹, is too near zero to tell whether the crystal would distort, since for such a vibration a real frequency under 60 cm⁻¹ can't be told from an imaginary one. As calculated, the static permittivity would be 25.8 along b, and from 24.3 to 38.7 in the plane of a and c, with a mean of 29.6. The lowest vibration that adds 0.1 or more is at 12 cm⁻¹ (kinetic energy 75% Bi, 13% O and 12% Mo). The polar vibrations' mean frequency, weighted by what each adds and taken over inverse squares, is only roughly 20 cm⁻¹.", "Optical vibrations at Γ, without the longitudinal shift, run from 9 to 942 cm⁻¹, and number 429. The lowest one's kinetic energy is 72% Bi, 16% O and 12% Mo, and the highest one's 86% O and 14% Mo. With the field that a long polar wave brings, the highest frequency in any direction is 945 cm⁻¹."], "on_the_method": {"caveats": ["The static permittivity is too unsure to count as a result. A polar vibration, at 13 cm⁻¹, is too near zero to tell whether the crystal would distort, since for such a vibration a real frequency under 60 cm⁻¹ can't be told from an imaginary one."]}}, "run_times": {"this_calculation": ["Our DFT code, revPBE DFPT Γ-point phonons, permittivity and Born charges with their ground state (144 atoms, 6 k-points, further k-points of its own for the field's response): 1.9 h on 16 vCPUs (AMD EPYC)."]}}